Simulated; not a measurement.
{"formula": "SrAu5Al2", "space_group": "Immm", "property": "electric field gradients and quadrupole couplings", "method": {"name": "r²SCAN", "program": "dft", "known_error": "These runs use's own PAW data, which differ from the ground state's."}, "notes": ["The gradients are for atoms at rest. Vzz is the tensor's principal value of largest size. A coupling is the size of eQVzz/h, for the isotope's tabulated quadrupole moment Q (Stone, IAEA, INDC(NDS)-0833, 2021). A site's number counts its element's sites in the structure's order.", "Spin–orbit coupling is left out, which can move the gradients at and beside Au. In our tests it moved some heavy elements' by next to nothing, and Bi's in Bi₂Se₃ by over half."], "caution": "Some of these results are doubtful; see the notes after them.", "structure": {"cell": {"a": 4.24, "b": 7.03, "c": 10.906}, "sites": [["Sr", "2a", 0, 0, 0], ["Au", "2d", 0.5, 0, 0.5], ["Au", "8l", 0, 0.2026, 0.359], ["Al", "4j", 0.5, 0, 0.2644]], "relaxed_in": "r²SCAN", "starting_structure": "a calculated one from the Alexandria database"}, "values": {"sites": {"Sr": {"Vzz_1e21_V_per_m2": -3.55, "asymmetry": 0.99, "isotope": "87Sr", "quadrupole_coupling_size_MHz": 26.2, "highest_NQR_line_MHz": 4.0}, "Au1": {"Vzz_1e21_V_per_m2": 16.1, "asymmetry": 0.95, "Vzz_axis": "along b", "isotope": "197Au", "quadrupole_coupling_size_MHz": 213, "highest_NQR_line_MHz": 121}, "Au2": {"Vzz_1e21_V_per_m2": -13.4, "asymmetry": 0.22, "Vzz_axis": "at 18° to its shortest bond (to Al)", "isotope": "197Au", "quadrupole_coupling_size_MHz": 177, "highest_NQR_line_MHz": 89.0}, "Al": {"Vzz_1e21_V_per_m2": 2.8, "asymmetry": 0.61, "isotope": "27Al", "quadrupole_coupling_size_MHz": 9.92, "highest_NQR_line_MHz": 2.8}}}, "ground_state": {"method": "r²SCAN", "program": "dft", "energy_above_hull_meV_per_atom": 44, "magnetic_order": "none"}, "notes_on_the_results": {"notes": ["By Löwdin's projections in the DFT code, Au1's d orbitals hold 9.70 electrons, and dxy + dx²−y² − (dxz + dyz)/2 − dz² is −0.05, with z along the axis of Vzz; Au2's d orbitals hold 9.67 electrons, and dxy + dx²−y² − (dxz + dyz)/2 − dz² is +0.05, with z along the axis of Vzz. These counts move charge from anions to cations, so they compare only between sites with like neighbours, and to about 0.03 electron. A positive imbalance makes Vzz more positive, but uneven p orbitals, which aren't counted, often outweigh it.", "The gradient at Au1 and Au2 is less sure than the known error says. Those of linear gold(I) were 11 to 38% too small, and those of square-planar gold(III) up to 1.9 mm/s off, most of all where the measured one is near zero.", "At Sr and Al, a coarser mesh of k-points may change the gradient by up to a quarter, or by 0.04 × 10²¹ V/m² where it is small.", "Where the asymmetry is near 1, Vzz's sign and axis say little."]}, "run_times": {"this_property": ["r²SCAN single point with electric field gradients (8 atoms, 2,400 k-points): 52 s on 4 vCPUs (Intel Xeon).", "r²SCAN single point with electric field gradients on a coarser k-mesh as a check (8 atoms, 1,215 k-points): 68 s on 4 vCPUs (Intel Xeon).", "r²SCAN single point (8 atoms, 540 k-points): 25 s on 4 vCPUs (AMD EPYC).", "Together these used 9.7 vCPU-minutes."]}}